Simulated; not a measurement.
{"material": "amorphous Ga₂Hf₂O₇ on GaAs", "family": "amorphous insulators on silicon, germanium and other cubic channels", "design": {"channel": "GaAs", "host": "Ga", "guest": "Hf", "share": 0.5, "nitrogen": 0}, "what": "one cell of amorphous Ga₂Hf₂O₇", "formula": "Ga20Hf20O70", "method": "Quenched from the melt with the learned potential PET-MAD, which also gave the vibrations, and relaxed with its cell in r²SCAN (our DFT code). The gap with vibrations is from one snapshot, so its difference from the gap at rest is noisy. A gap is at Γ. It passes over one filled level for every 20 anions, and up to as many empty ones that are spread over fewer than ten atoms. The optical permittivity is from r²SCAN in VASP.", "check_against_measurements": {"summary": "This method failed its check, against internal photoemission from one group on 12 channels and photoemission from seven groups on silicon. Between channels, a change in the insulator's conduction edge over the channel's valence edge was 0.68 eV off (root mean square), where 0.5 was allowed and predicting no change gives 0.70. A change of insulator was 0.69 eV off for electrons, against 0.64, and 0.87 for holes, against 0.92. Without silica, both were about twice as far off as predicting no change. Against internal photoemission, the conduction edges of insulators other than silica lay 0.5 eV too low on silicon, on average, and 0.5 eV too high on germanium. Barriers for holes were 0.7 eV too high on average, and Al₂O₃'s and HfO₂'s on silicon 0.9 to 2.3 eV too high. Nine of the alloy channels weren't compared, SiGe among them. The channel's gap, which the barrier for electrons subtracts, is unchecked, as are the density, the permittivity and the bonds.", "properties": {}}, "caveats": ["By our own rule, a cell is partly crystallised if its cations' strongest Bragg peak is over half a perfect crystal's. Glassy ones have 0.15 to 0.4 of it, and some lie between.", "The hybrid's gaps of these glasses can miss those of real films by about 2 eV either way. Silica's is 9.9 eV against a measured 8.9 (Afanas'ev and Stesmans, 2000)."], "quench_ps": 13.8, "partly_crystallised": false, "density_g_cm3": 7.092, "optical_permittivity_zz": 3.745, "gap_ev": {"r2scan": 3.875, "hse06": 4.985, "dielectric_dependent_pbe0": 5.899, "dielectric_dependent_pbe0_with_vibrations": 5.667}, "cations": {"Ga": {"anions_around": 4.7, "median_bond_angstrom": 1.901}, "Hf": {"anions_around": 6.3, "median_bond_angstrom": 2.103}}, "largest_force_left_ev_angstrom": 0.026, "structure_from_learned_potential": {"lattice_angstrom": [[11.31, 0.0, 0.0], [0.0, 11.31, 0.0], [0.0, 0.0, 11.31]], "sites_fractional": [["O", 0.3613, 0.0006, 0.5853], ["Hf", 0.729, 0.8994, 0.0577], ["O", 0.2844, 0.7538, 0.1926], ["O", 0.611, 0.4196, 0.4451], ["O", 0.9375, 0.8922, 0.1027], ["Hf", 0.3904, 0.197, 0.2512], ["Hf", 0.7047, 0.2049, 0.7034], ["Hf", 0.998, 0.0719, 0.6869], ["Hf", 0.5238, 0.9977, 0.4932], ["O", 0.2371, 0.5088, 0.0645], ["Ga", 0.9424, 0.7273, 0.1445], ["O", 0.9241, 0.7975, 0.4553], ["O", 0.3094, 0.5709, 0.3467], ["O", 0.4936, 0.3996, 0.9514], ["O", 0.7769, 0.9983, 0.202], ["O", 0.5363, 0.0958, 0.3252], ["Ga", 0.589, 0.4385, 0.8142], ["O", 0.2491, 0.875, 0.7845], ["O", 0.3298, 0.2425, 0.6024], ["O", 0.6289, 0.0799, 0.8036], ["Ga", 0.063, 0.8782, 0.4386], ["Ga", 0.4775, 0.6098, 0.6161], ["Ga", 0.9768, 0.9865, 0.9641], ["O", 0.0214, 0.9452, 0.813], ["O", 0.9066, 0.0347, 0.4024], ["O", 0.7918, 0.313, 0.5717], ["O", 0.0464, 0.1345, 0.2209], ["Ga", 0.9388, 0.0072, 0.2394], ["O", 0.5896, 0.9131, 0.6288], ["O", 0.6805, 0.9005, 0.4221], ["Hf", 0.7033, 0.9086, 0.7607], ["Ga", 0.5986, 0.7593, 0.4286], ["O", 0.5333, 0.2535, 0.1539], ["O", 0.0816, 0.9223, 0.285], ["O", 0.8856, 0.6007, 0.5478], ["Hf", 0.1079, 0.2104, 0.0672], ["O", 0.493, 0.5707, 0.7727], ["Ga", 0.6217, 0.3497, 0.0494], ["O", 0.5685, 0.3319, 0.6941], ["O", 0.3971, 0.9308, 0.0259], ["Ga", 0.818, 0.9335, 0.4971], ["O", 0.2657, 0.2408, 0.1374], ["O", 0.5838, 0.8782, 0.9035], ["O", 0.2413, 0.1572, 0.3916], ["Hf", 0.7455, 0.482, 0.5456], ["Ga", 0.1765, 0.0537, 0.2856], ["Ga", 0.227, 0.6822, 0.0523], ["Ga", 0.205, 0.6855, 0.3252], ["O", 0.7613, 0.2557, 0.0978], ["O", 0.851, 0.4753, 0.3713], ["O", 0.0463, 0.6652, 0.2918], ["Hf", 0.464, 0.5037, 0.3459], ["O", 0.5841, 0.8014, 0.1355], ["Ga", 0.398, 0.5022, 0.0365], ["Hf", 0.7946, 0.6138, 0.8679], ["O", 0.9894, 0.3634, 0.1249], ["O", 0.4178, 0.4842, 0.5391], ["O", 0.3285, 0.0189, 0.2341], ["O", 0.6986, 0.3217, 0.889], ["O", 0.0946, 0.9746, 0.5641], ["O", 0.8775, 0.1937, 0.7843], ["O", 0.9385, 0.137, 0.0142], ["O", 0.1626, 0.1377, 0.7037], ["Hf", 0.101, 0.759, 0.8254], ["Ga", 0.3263, 0.1122, 0.7073], ["O", 0.4947, 0.514, 0.1664], ["O", 0.9292, 0.6999, 0.7966], ["O", 0.6228, 0.647, 0.5462], ["O", 0.6109, 0.0449, 0.0638], ["O", 0.3745, 0.079, 0.8562], ["Hf", 0.8473, 0.371, 0.2274], ["O", 0.0174, 0.2115, 0.5438], ["Ga", 0.1789, 0.1931, 0.5366], ["Hf", 0.2609, 0.8477, 0.6084], ["O", 0.5795, 0.1571, 0.5574], ["O", 0.6846, 0.7321, 0.7855], ["Hf", 0.875, 0.2846, 0.9376], ["O", 0.3847, 0.6632, 0.9839], ["O", 0.8132, 0.0835, 0.5997], ["O", 0.4668, 0.8549, 0.3772], ["O", 0.8973, 0.4732, 0.9255], ["Hf", 0.6628, 0.6333, 0.155], ["O", 0.0451, 0.6435, 0.0561], ["O", 0.0711, 0.3133, 0.9219], ["Ga", 0.263, 0.9555, 0.9342], ["O", 0.2083, 0.7998, 0.4401], ["Hf", 0.4828, 0.3155, 0.5377], ["O", 0.7946, 0.7188, 0.0344], ["O", 0.4145, 0.3278, 0.3638], ["O", 0.1716, 0.8177, 0.9819], ["O", 0.626, 0.5981, 0.9675], ["O", 0.8471, 0.8726, 0.6504], ["Hf", 0.5227, 0.7086, 0.8821], ["Ga", 0.5146, 0.0282, 0.9292], ["Hf", 0.0759, 0.4869, 0.9703], ["Ga", 0.9115, 0.6343, 0.3821], ["O", 0.1491, 0.5917, 0.8517], ["Ga", 0.9342, 0.7338, 0.6278], ["O", 0.389, 0.7398, 0.6261], ["O", 0.5877, 0.641, 0.3182], ["O", 0.1445, 0.0509, 0.9944], ["O", 0.1002, 0.7517, 0.6461], ["O", 0.8185, 0.6864, 0.2501], ["Hf", 0.6686, 0.1394, 0.2124], ["Ga", 0.8677, 0.193, 0.4738], ["O", 0.7305, 0.5055, 0.7333], ["O", 0.8098, 0.948, 0.9114], ["Hf", 0.4182, 0.8685, 0.1954], ["O", 0.7216, 0.4631, 0.1395], ["O", 0.7949, 0.2291, 0.3254]]}, "structure_after_r2scan": {"lattice_angstrom": [[11.054, 0.045, 0.206], [0.045, 11.45, -0.122], [0.206, -0.122, 11.26]], "sites_fractional": [["O", 0.3602, 0.0028, 0.5862], ["Hf", 0.7314, 0.8988, 0.0555], ["O", 0.2808, 0.754, 0.1933], ["O", 0.6112, 0.4174, 0.4446], ["O", 0.938, 0.8908, 0.1028], ["Hf", 0.3862, 0.2038, 0.2571], ["Hf", 0.7, 0.2153, 0.7135], ["Hf", 0.9922, 0.0585, 0.687], ["Hf", 0.5275, 0.007, 0.4962], ["O", 0.2278, 0.5076, 0.0721], ["Ga", 0.9386, 0.7273, 0.1422], ["O", 0.9245, 0.7974, 0.4544], ["O", 0.2913, 0.5562, 0.3494], ["O", 0.4902, 0.4022, 0.954], ["O", 0.7723, 0.0007, 0.2018], ["O", 0.5355, 0.1127, 0.3379], ["Ga", 0.5812, 0.4574, 0.8202], ["O", 0.2743, 0.8446, 0.7743], ["O", 0.3258, 0.2418, 0.6063], ["O", 0.6299, 0.087, 0.8147], ["Ga", 0.0649, 0.8797, 0.4309], ["Ga", 0.4843, 0.6162, 0.6244], ["Ga", 0.9873, 0.9843, 0.9638], ["O", 0.0394, 0.9397, 0.8115], ["O", 0.9012, 0.0296, 0.4031], ["O", 0.7893, 0.3129, 0.5745], ["O", 0.0435, 0.1353, 0.2193], ["Ga", 0.9372, 0.007, 0.2382], ["O", 0.5895, 0.9244, 0.6383], ["O", 0.6728, 0.892, 0.4307], ["Hf", 0.708, 0.9157, 0.7617], ["Ga", 0.568, 0.7616, 0.4452], ["O", 0.5315, 0.2576, 0.1556], ["O", 0.0852, 0.9254, 0.279], ["O", 0.8921, 0.6015, 0.5464], ["Hf", 0.1124, 0.2091, 0.0637], ["O", 0.4878, 0.5978, 0.7831], ["Ga", 0.6204, 0.3526, 0.0491], ["O", 0.5608, 0.3449, 0.7026], ["O", 0.4003, 0.8996, 0.0055], ["Ga", 0.8131, 0.9291, 0.4999], ["O", 0.2644, 0.2483, 0.1424], ["O", 0.5999, 0.8896, 0.9112], ["O", 0.2428, 0.1506, 0.3906], ["Hf", 0.7469, 0.4842, 0.5438], ["Ga", 0.1779, 0.0565, 0.2757], ["Ga", 0.2197, 0.6821, 0.0551], ["Ga", 0.2008, 0.6782, 0.3203], ["O", 0.7605, 0.256, 0.0972], ["O", 0.8488, 0.4783, 0.3698], ["O", 0.0407, 0.6666, 0.2816], ["Hf", 0.4551, 0.5047, 0.3553], ["O", 0.5757, 0.7887, 0.1155], ["Ga", 0.3922, 0.5003, 0.0477], ["Hf", 0.7968, 0.6147, 0.8665], ["O", 0.9897, 0.3601, 0.1207], ["O", 0.4166, 0.4917, 0.5508], ["O", 0.3323, 0.0268, 0.2114], ["O", 0.7012, 0.323, 0.8871], ["O", 0.1054, 0.9676, 0.5599], ["O", 0.8803, 0.1905, 0.7828], ["O", 0.9439, 0.1373, 0.0086], ["O", 0.1575, 0.1302, 0.7061], ["Hf", 0.1123, 0.7434, 0.8193], ["Ga", 0.3242, 0.1149, 0.7115], ["O", 0.4932, 0.5083, 0.1735], ["O", 0.9361, 0.6973, 0.7908], ["O", 0.6343, 0.6401, 0.5447], ["O", 0.5937, 0.0383, 0.08], ["O", 0.3713, 0.0705, 0.8567], ["Hf", 0.8458, 0.3688, 0.2281], ["O", 0.0142, 0.1969, 0.5451], ["Ga", 0.1786, 0.1852, 0.5404], ["Hf", 0.268, 0.8465, 0.5942], ["O", 0.5749, 0.1637, 0.5703], ["O", 0.69, 0.74, 0.7935], ["Hf", 0.8794, 0.2835, 0.9353], ["O", 0.3813, 0.6547, 0.9948], ["O", 0.8034, 0.0805, 0.6045], ["O", 0.4622, 0.8794, 0.3638], ["O", 0.9009, 0.4712, 0.9195], ["Hf", 0.6575, 0.6303, 0.1612], ["O", 0.042, 0.6429, 0.0451], ["O", 0.0826, 0.3094, 0.9185], ["Ga", 0.2648, 0.9417, 0.9233], ["O", 0.209, 0.7952, 0.431], ["Hf", 0.4815, 0.3211, 0.5439], ["O", 0.7952, 0.72, 0.0356], ["O", 0.4058, 0.3326, 0.3743], ["O", 0.1684, 0.8126, 0.9755], ["O", 0.6274, 0.5944, 0.9688], ["O", 0.8649, 0.8821, 0.6541], ["Hf", 0.5236, 0.7266, 0.9112], ["Ga", 0.5141, 0.0315, 0.9341], ["Hf", 0.0806, 0.4818, 0.9633], ["Ga", 0.9056, 0.6372, 0.3803], ["O", 0.1601, 0.5795, 0.8422], ["Ga", 0.9428, 0.7344, 0.6244], ["O", 0.4208, 0.7491, 0.5585], ["O", 0.5644, 0.6524, 0.322], ["O", 0.1534, 0.0447, 0.998], ["O", 0.1124, 0.7462, 0.6388], ["O", 0.8098, 0.6864, 0.2525], ["Hf", 0.6666, 0.1438, 0.2143], ["Ga", 0.863, 0.1881, 0.4775], ["O", 0.7278, 0.51, 0.7357], ["O", 0.8195, 0.953, 0.9131], ["Hf", 0.4154, 0.8701, 0.1907], ["O", 0.7236, 0.4636, 0.1402], ["O", 0.7969, 0.228, 0.3265]]}, "run_times": ["r²SCAN and HSE06 on the channel's crystal in our DFT code (8 atoms): 46 s on 16 vCPUs (Intel Xeon).", "melt, quench and vibrations of the glass with PET-MAD, 6 runs (110 atoms): 1,076 to 1,685 s each on 4 vCPUs (Intel Xeon).", "r²SCAN relaxation of the glass in our DFT code, 6 runs (110 atoms): 216 to 539 s each on 16 vCPUs (AMD EPYC).", "levels of the glass in our DFT code, once with HSE06 and twice with dielectric-dependent PBE0, 6 runs (110 atoms): 463 to 854 s each on 16 vCPUs (AMD EPYC, Intel Xeon).", "melt and quench of the insulator on the channel with PET-MAD, 10 runs (243 atoms): 553 to 1,423 s each on 16 vCPUs (AMD EPYC, Intel Xeon).", "r²SCAN relaxation of the stack in our DFT code, 10 runs (243 atoms): 373 to 686 s each on 16 vCPUs (AMD EPYC, Intel Xeon)."]}